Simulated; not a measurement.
{"formula": "GaCrF3", "space_group": "P-1", "property": "electric field gradients and quadrupole couplings", "method": {"name": "r²SCAN+U+rVV10 (U = 1 eV on Cr)", "program": "dft", "known_error": "In our tests on 74 crystals, none a known magnet or with a U, 83 quadrupole couplings lay typically 10% from the measured ones, but small ones can be far off, and in four salts with nearly degenerate d orbitals Fe's Mössbauer splittings were mostly 1.6 to 3 times too large."}, "notes": ["The gradients are for atoms at rest. Vzz is the tensor's principal value of largest size. A coupling is the size of eQVzz/h, for the isotope's tabulated quadrupole moment Q (Stone, IAEA, INDC(NDS)-0833, 2021). A site's number counts its element's sites in the structure's order.", "The gradients are those of the magnetic state, whose order, uneven filling of the orbitals or slight distortion can give a site a gradient or an asymmetry that the structure's symmetry forbids. Where it makes a site's atoms differ, the largest is given. An NQR line leaves out the hyperfine field of that order, which would split it.", "The remaining notes are on the crystal's structure and ground state.", "In our tests on five chlorides and bromides, the gap in r²SCAN with a U was up to 1.5 eV too narrow. We have tested no fluoride, whose gap may be several eV too narrow.", "r²SCAN+U+rVV10 can choose the wrong magnetic order, or give one to a crystal that really has none."], "caution": "Some of these results are doubtful; see the notes after them.", "values": {"sites": {"Ga": {"Vzz_1e21_V_per_m2": -7.43, "asymmetry": 0.14, "Vzz_axis": "at 26° to its shortest bond (to F)", "isotope": "69Ga", "quadrupole_coupling_size_MHz": 30.7, "highest_NQR_line_MHz": 15.4}, "Cr": {"Vzz_1e21_V_per_m2": -2.14, "asymmetry": 0.35, "isotope": "53Cr", "quadrupole_coupling_size_MHz": 7.75, "highest_NQR_line_MHz": 3.95}, "F1": {"Vzz_1e21_V_per_m2": 9.71, "asymmetry": 0.16}, "F2": {"Vzz_1e21_V_per_m2": -7.33, "asymmetry": 0.91}, "F3": {"Vzz_1e21_V_per_m2": -6.12, "asymmetry": 0.66}}}, "structure": {"cell": {"a": 4.451, "b": 5.165, "c": 7.376, "alpha": 97.05, "beta": 103.78, "gamma": 111.83}, "sites": [["Ga", "2i", 0.1889, 0.1917, 0.3938], ["Cr", "2i", 0.3332, 0.6957, 0.0425], ["F", "2i", 0.2995, 0.8808, 0.2783], ["F", "2i", 0.1637, 0.9183, 0.883], ["F", "2i", 0.543, 0.465, 0.1711]], "relaxed_in": "r²SCAN+U+rVV10 (U = 1 eV on Cr)", "starting_structure": "a calculated one from the Alexandria database"}, "ground_state": {"method": "r²SCAN+U+rVV10", "program": "dft", "energy_above_hull_meV_per_atom": 210, "magnetic_order": "antiferromagnetic"}, "notes_on_the_results": {"notes": ["By Löwdin's projections, Ga's p orbital along the axis of Vzz holds 0.36 electrons, and the two across it 0.30 each on average. These counts move charge from anions to cations, so they compare only between sites with like neighbours, and to about 0.03 electron. In our tests an imbalance of under 0.2 electron followed the gradient poorly.", "Where the asymmetry is near 1, Vzz's sign and axis say little.", "The remaining notes are on the crystal's structure and ground state.", "The crystal's relaxation moved far from the starting structure.", "The electrons with a U may settle in several states, and this is the lowest that a search found in this cell."]}, "run_times": {"this_property": ["r²SCAN+U+rVV10 single point with electric field gradients (10 atoms, 288 k-points, spin-polarised): 53 s on 16 vCPUs (AMD EPYC).", "r²SCAN+U+rVV10 single point (10 atoms, 288 k-points, spin-polarised): 55 s on 16 vCPUs (AMD EPYC).", "Together these used 29 vCPU-minutes."]}}